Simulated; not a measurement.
{"formula": "Rb(NH3)2Se", "space_group": "C2/c", "property": "Bader charges", "method": {"name": "r²SCAN+rVV10, with Bader's analysis of the density", "program": "our DFT code", "known_error": "In our tests on over 100 crystals, our DFT code's and VASP's mean charges of an element differed by 0.01 e in the median, and by about 0.3 e at most, in perchlorates, where our DFT code's match a calculation with all the electrons."}, "notes": ["A Bader charge is not an oxidation state: in a salt it's usually smaller, and in an alloy it also counts how the atoms share the space.", "Our own script averages the atoms' charges, and gives any maximum of the density on a bond between two like atoms of a non-metal or metalloid to those atoms.", "Electrons between the atoms, as in an electride, count as an atom's unless the density has a maximum there."], "caution": "The crystal's structure or ground state is in some doubt; see the notes after the results.", "values": {"mean_charges_e": {"Rb": 0.82, "N": -1.17, "H": 0.38, "Se": -0.75}, "mean_basin_volumes_Å3": {"Rb": 29.0, "N": 19.5, "H": 4.3, "Se": 36.7}}, "structure": {"cell": {"a": 6.393, "b": 19.078, "c": 5.314, "beta": 126.02}, "sites": [["Rb", "4e", 0, 0.0874, 0.25], ["N", "8f", 0.2058, 0.3178, 0.1709], ["H", "8f", 0.0523, 0.2848, 0.0824], ["H", "8f", 0.1275, 0.3663, 0.0799], ["H", "8f", 0.2096, 0.1955, 0.935], ["Se", "4e", 0, 0.5168, 0.25]], "relaxed_in": "r²SCAN+rVV10", "starting_structure": "a calculated one from the Alexandria database"}, "ground_state": {"method": "r²SCAN+rVV10", "program": "our DFT code", "energy_above_hull_meV_per_atom": 30, "magnetic_order": "none"}, "notes_on_the_results": {"notes": ["The remaining notes are on the crystal's structure and ground state.", "The ground state's bands, in r²SCAN+rVV10, touch or overlap only slightly, and that functional can close a real gap."]}, "run_times": {"this_property": ["Our DFT code, r²SCAN+rVV10 single point with Bader charges (20 atoms, 147 k-points): 13 s on 16 vCPUs (Intel Xeon)."]}}